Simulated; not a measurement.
{"formula": "K5O2Cl", "space_group": "I4/mcm", "property": "band gap", "method": {"name": "HSE06, without phonons or spin–orbit coupling, but for the values that name the coupling", "program": "dft", "known_error": "In our tests on 150 semiconductors to which it gave 1 to 4 eV, HSE06 missed the measured gap by 0.3 eV on average, and was up to about 1 eV too narrow in ionic ones."}, "structure": {"cell": {"a": 7.518, "c": 13.448}, "sites": [["K", "4c", 0, 0, 0], ["K", "16l", 0.1444, 0.6444, 0.1125], ["O", "8h", 0.337, 0.837, 0], ["Cl", "4a", 0, 0, 0.25]], "relaxed_in": "r²SCAN", "starting_structure": "a calculated one from the Open Quantum Materials Database"}, "values": {"band_gap_eV": 2.28, "gap_type": "direct", "valence_top_at": "Γ", "conduction_bottom_at": "Γ", "least_direct_gap_eV": 2.28, "band_gap_with_spin_orbit_eV": 2.27}, "ground_state": {"method": "r²SCAN", "program": "dft", "energy_above_hull_meV_per_atom": 35, "band_gap_eV": 1.47, "magnetic_order": "none"}, "notes_on_the_results": {"notes": ["The gap with spin–orbit coupling is HSE06's, less the 0.01 eV that the coupling takes from the gap in r²SCAN on this structure."]}, "run_times": {"this_property": ["HSE06 single point with band energies (16 atoms, 75 k-points, bands at 5 k-points): 61 s on 16 vCPUs (Intel Xeon).", "r²SCAN+SOC single point with band energies (16 atoms, 3×3×3 k-mesh, with a search for the band edges over many further k-points): 20 s on 16 vCPUs (Intel Xeon).", "Together these used 22 vCPU-minutes.", "Of these, the runs added for a study of the band edges with spin–orbit coupling (methods run: r²SCAN+SOC) used 5.3 vCPU-minutes.", "A calculation may also rest on runs that weren't added for it."]}}